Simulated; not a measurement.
{"property": "XPS core-level shifts at a defect", "host": "β-Ga₂O₃", "formula": "Ga2O3", "space_group": "C2/m", "defect": "Hf on a site of Ga next to a vacancy of Ga", "symbol": "Hf_Ga–v_Ga(-2)", "charge": -2, "series": ["Core-level shifts of Hf in β-Ga₂O₃", "Core-level shifts of the host's atoms around a guest on a site of Ga next to a vacancy of Ga in β-Ga₂O₃"], "method": "Every value is calculated by DFT, and not measured, in the plane-wave PAW program VASP 6.6.1. The cell has 170 sites, on a lattice from r²SCAN in our DFT code, with one mean-value k-point, a cutoff of 410 eV, a finer grid for the density than usual and the PAW files Ga_d_GW, Hf_sv_GW and O. The start is the lowest state of this charge in an earlier search of many sites, shapes and spins, in r²SCAN and HSE06. Its relaxation is in the meta-GGA r²SCAN, as a closed shell. That state's bonds, charges and core levels are used to choose at most three atoms, within 5.5 Å of the defect. On that structure, r²SCAN, the screened hybrid HSE06 and the GGA PBEsol give each one's binding energy as the difference of two total energies (ΔSCF), without and with a whole core hole. Its electron leaves the cell, the valence electrons relax, and the atoms and the other core electrons are held. The hole has no spin, and there is no spin–orbit coupling. Such an energy holds a constant of the PAW file, so only its shift is given, from a reference in the same supercell. Our own code aligns each cell with the perfect one by its far atoms' core levels, and takes out the potential of a charged defect's images, as Kumagai and Oba's point charges (Phys. Rev. B 89, 195205) in the crystal's calculated static permittivity. Bader charges are from critic2, with the smooth valence density summed in the whole density's basins, so they can differ from all-electron ones. The warm-ups start from neutral atoms' density, which in a charged cell draws a harmless warning from VASP's mixer (BRMIX).", "definitions": "A positive shift is to a higher binding energy. It's that between two peaks of one sample, with one Fermi level, in the limit of few defects. A defect that moves the Fermi level also moves all the peaks together, which isn't counted. A charged defect's own potential is counted, with no screening by free carriers or by a nearby defect of the other sign. The initial-state part is from the Kohn–Sham core level in the ground state, and the screening part is the rest, which is negative where the electrons screen the hole better than at the reference. The final state is the one that an SCF with a closed shell reached, and there are no satellites, widths or intensities. Few atoms lie beside a dilute defect, so a shift doesn't show that its peak could be seen. A small v is a vacancy.", "lab_check": "This method missed its lab check, whose mark was a mean miss of 25%. On 36 shifts of a host's atom with one or two known bonds changed, r²SCAN's mean miss was 0.63 eV, or 56% of the measured shifts' mean size (59% in HSE06 and 52% in PBEsol). Of the 34 that were measured at 0.3 eV or more, it gave 33 the right sign and 1 almost no shift, but it gave the smaller shift of Si–H in silicon the wrong sign. All are lines of O, C, Si, Ge or As, so no metal's line was checked, and none was measured at a lone defect in a bulk crystal. They are of the same bond at a surface, at an interface or in a film, where its strain, screening and charge differ. Our shift was too large in 13 of the 14 where our defect was charged (mostly O–H), and too small in 15 of the 22 where it was neutral. On 6 shifts between two forms of a guest, mostly in heavily doped or implanted samples, r²SCAN's mean miss was 2.55 eV (89%), with every sign right. Most of that miss is from two shifts in SiO₂ between forms of opposite charge, which it made about 2.5 times too large.", "known_error": "In our tests in r²SCAN, a cell about twice as large moved 35 shifts at 16 charged defects by a mean 0.02 eV (1.5% of their mean size) and at most 0.08, and 12 shifts at 6 neutral ones by a mean 0.04 eV (6%) and at most 0.15, at a deep defect in silicon. A cutoff of 600 eV with harder PAW files for the light elements moved 20 shifts by a mean 0.01 eV (0.7%). Like atoms' core levels in the perfect cells differ by up to 0.04 eV, and mostly by under 0.01, so a shift of under 0.1 eV means little. Searching 61 defects again, with three times the random moves, found a lower state at 7 of their 183 stable charges (4%).", "notes": ["In our tests on a few gas molecules, this PAW file for Hf, with its frozen core, made Hf 4f shifts from the HfO₂ molecule's line about 0.3 eV (19%) larger than all-electron ΔSCF's in PySCF."], "lines": [{"line": "Hf 4f", "atom": "Hf1", "which": "the defect's own Hf", "neighbours_in_r²SCAN": "6 O at 2.04 to 2.08 Å", "Bader_charge_in_r²SCAN_e": 2.62, "against": "the line of Hf_Ga(+1) in the same crystal", "shift_eV": {"r²SCAN": -1.72, "HSE06": -1.76, "PBEsol": -1.67}, "agreement_between_methods": "The three methods agree on the sign. They span 0.09 eV, or 5% of their mean size.", "parts_in_r²SCAN_eV": {"initial_state": -1.74, "screening": 0.02}, "alignment_and_images_included_in_r²SCAN_eV": -0.97, "reference_sites_in_r²SCAN": [{"neighbours": "6 O at 2.01 to 2.15 Å", "Bader_charge_e": 2.65}]}, {"line": "O 1s", "atom": "O6", "which": "the O whose bonds the defect changes most, or one of several such, which is on or near a site of its own, 2.0 Å from the nearest part of the defect", "neighbours_in_r²SCAN": "2 Ga at 1.95 to 1.96 Å and 1 Hf at 2.04 Å", "Bader_charge_in_r²SCAN_e": -1.3, "against": "the line of O on the same kind of site in the perfect crystal", "shift_eV": {"r²SCAN": -1.17, "HSE06": -1.17, "PBEsol": -1.15}, "shift_from_the_mean_line_of_all_its_sites_eV": {"r²SCAN": -1.4, "HSE06": -1.4, "PBEsol": -1.37}, "agreement_between_methods": "The three methods agree on the sign. They span 0.02 eV, or 2% of their mean size.", "parts_in_r²SCAN_eV": {"initial_state": -1.11, "screening": -0.06}, "alignment_and_images_included_in_r²SCAN_eV": -0.59, "reference_sites_in_r²SCAN": [{"share": 0.33, "neighbours": "4 Ga at 1.87 to 2.08 Å", "Bader_charge_e": -1.31, "shift_from_the_mean_eV": 0.1}, {"share": 0.33, "neighbours": "3 Ga at 1.84 to 1.94 Å", "Bader_charge_e": -1.3, "shift_from_the_mean_eV": 0.12}, {"is_this_atom's": true, "share": 0.33, "neighbours": "3 Ga at 1.84 to 1.94 Å", "Bader_charge_e": -1.3, "shift_from_the_mean_eV": -0.22}]}, {"line": "O 1s", "atom": "O8", "which": "of the O at and around the defect, the one with the largest initial-state shift, which is on or near a site of its own, 2.0 Å from the nearest part of the defect", "neighbours_in_r²SCAN": "3 Ga at 1.89 to 1.94 Å", "Bader_charge_in_r²SCAN_e": -1.27, "against": "the line of O on the same kind of site in the perfect crystal", "shift_eV": {"r²SCAN": -1.89, "HSE06": -1.91, "PBEsol": -1.81}, "shift_from_the_mean_line_of_all_its_sites_eV": {"r²SCAN": -1.78, "HSE06": -1.81, "PBEsol": -1.7}, "agreement_between_methods": "The three methods agree on the sign. They span 0.10 eV, or 5% of their mean size.", "parts_in_r²SCAN_eV": {"initial_state": -1.96, "screening": 0.07}, "alignment_and_images_included_in_r²SCAN_eV": -0.57, "reference_sites_in_r²SCAN": [{"is_this_atom's": true, "share": 0.33, "neighbours": "4 Ga at 1.87 to 2.08 Å", "Bader_charge_e": -1.31, "shift_from_the_mean_eV": 0.1}, {"share": 0.33, "neighbours": "3 Ga at 1.84 to 1.94 Å", "Bader_charge_e": -1.3, "shift_from_the_mean_eV": 0.12}, {"share": 0.33, "neighbours": "3 Ga at 1.84 to 1.94 Å", "Bader_charge_e": -1.3, "shift_from_the_mean_eV": -0.22}]}], "structure_in_r²SCAN": {"shape": "One Hf lies between the sites, with 6 O at 2.04 to 2.08 Å. A 4-fold site of Ga is empty, 1.81 Å from the Hf. A 4-fold site of Ga is empty, 1.81 Å from the Hf. The two empty sites are 3.62 Å apart. The empty site of Ga is of kind 1 of 2, which has 4 O at 1.84 to 1.87 Å in the perfect crystal. The empty site of Ga is of kind 1 of 2, which has 4 O at 1.84 to 1.87 Å in the perfect crystal.", "largest_force_eV_per_Å": 0.03, "triplet_above_the_closed_shell_at_this_structure_and_k_point_eV": 3.55, "nearest_and_most_shifted_atoms": {"columns": "atom, x, y and z (Å from the defect's middle), Bader charge (e), and initial-state shift (eV; Ga 2p, Hf 4f and O 1s) from its own site in the perfect crystal, or for one of the defect's own atoms from its reference", "rows": ["Hf1 0.001 0.001 -0.001 +2.62 -1.74", "O2 -0.284 -1.506 1.398 -1.31 -1.02", "O3 0.284 1.508 -1.399 -1.31 -1.02", "O4 0.281 -1.514 -1.392 -1.31 -1.03", "O5 -0.280 1.514 1.391 -1.31 -1.03", "O6 -1.900 0.005 -0.739 -1.30 -1.11", "O7 1.901 -0.006 0.740 -1.30 -1.11", "O8 -2.791 -0.005 2.558 -1.27 -1.96", "O9 2.791 0.003 -2.557 -1.27 -1.96", "Ga10 -1.596 -1.556 -1.873 +1.97 -0.54", "Ga11 1.597 1.555 1.875 +1.97 -0.54", "Ga12 -1.589 1.562 -1.884 +1.97 -0.54", "Ga13 1.586 -1.561 1.886 +1.97 -0.54", "Ga14 -1.399 -2.927 1.142 +1.92 -0.57", "Ga15 1.400 2.928 -1.142 +1.92 -0.57", "Ga16 1.397 -2.936 -1.133 +1.91 -0.55"]}, "references": {"Hf_Ga(+1)": "One Hf lies on a 6-fold site of Ga, with 6 O at 2.01 to 2.15 Å. The site of Ga that holds Hf is of kind 2 of 2, which has 6 O at 1.94 to 2.07 Å in the perfect crystal."}, "primitive_cell_Å": ["0.0000 3.0398 0.0000", "-1.3888 0.0000 5.6410", "6.1283 -1.5199 0.0022"], "supercell_matrix": [[-2, -2, -1], [-4, 1, 0], [1, -1, -2]], "nearest_image_Å": 12.6}, "run_times": ["r²SCAN relaxation in VASP, with core levels and a triplet's single point, 2 runs (169 to 170 atoms): 1,563 to 2,897 s each on 16 vCPUs (AMD EPYC, Intel Xeon).", "r²SCAN relaxation of the perfect cell in VASP, with core levels (170 atoms): 1,010 s on 16 vCPUs (AMD EPYC).", "r²SCAN single point in VASP, and its Bader charges in critic2, 3 runs (169 to 170 atoms): 614 to 688 s each on 16 vCPUs (AMD EPYC).", "r²SCAN single points without a core hole and with each, in VASP, from a semilocal warm-up, 3 runs (169 to 170 atoms): 1,127 to 2,141 s each on 16 vCPUs (AMD EPYC).", "HSE06 single point without a core hole, in VASP, from a semilocal warm-up, 3 runs (169 to 170 atoms): 2,408 to 3,358 s each on 16 vCPUs (AMD EPYC).", "HSE06 single point with a core hole, in VASP, from a semilocal warm-up, 7 runs (169 to 170 atoms): 2,606 to 3,455 s each on 16 vCPUs (AMD EPYC, Intel Xeon).", "PBEsol single points without a core hole and with each, in VASP, from a semilocal warm-up, 3 runs (169 to 170 atoms): 723 to 1,487 s each on 16 vCPUs (AMD EPYC).", "PBEsol single point without a core hole, in VASP, from a semilocal warm-up (170 atoms): 371 s on 16 vCPUs (AMD EPYC)."]}